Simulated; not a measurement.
{"series": "A radical breaks one of a surface atom's bonds (the etchant: H; the atom's end groups: F; the atom's bonds to the solid: 3; the atom that the radical attacks: the reacting one; the kind of bond: one to the solid)", "what_changes": "the surface and its site, and where an atom has unlike bonds the one that breaks", "about": "These values are gathered from the members' own records, and the series may have further members that aren't given here. A pair of members is compared in the methods that have both. The methods disagree on it if two put it in opposite orders, each by more than any stated margin, and it's otherwise too close to tell if one is within that margin. Signs are counted likewise. A percentage is null where the mean size is within the margin. Agreement between methods doesn't show that they're right.", "quantities": [{"quantity": "the barrier from the lowest earlier minimum on the surface to the saddle, in eV", "methods_and_checks": [{"for": ["Ge(110), with one F on each top Ge atom; site 1; (*Ge)(*GeF)₂GeF; bond to *Ge (a back bond)", "Si(100)-(2×1), with one F on each dimer atom; site 1; (*Si)₂(*SiF)SiF; bond to *Si (a back bond)", "Si(100)-(2×1), with one F on each dimer atom; site 1; (*Si)₂(*SiF)SiF; bond to *SiF (a dimer bond)", "Si(111), with one F on each top Si atom; site 1; (*Si)₃SiF; bond to *Si (a back bond)", "Si₀.₅Ge₀.₅(100)-(2×1), with one F on each dimer atom; site 1; (*Ge)₂(*SiF)GeF; bond to *Ge (a back bond)", "Si₀.₅Ge₀.₅(100)-(2×1), with one F on each dimer atom; site 1; (*Ge)₂(*SiF)GeF; bond to *SiF (a dimer bond)", "Si₀.₅Ge₀.₅(100)-(2×1), with one F on each dimer atom; site 2; (*Ge)(*GeF)(*Si)SiF; bond to *GeF (a dimer bond)", "Si₀.₅Ge₀.₅(100)-(2×1), with one F on each dimer atom; site 3; (*Si)₂(*SiF)GeF; bond to *SiF (a dimer bond)", "Si₀.₅Ge₀.₅(100)-(2×1), with one F on each dimer atom; site 4; (*Ge)₂(*GeF)SiF; bond to *GeF (a dimer bond)", "amorphous SiO₂ with 4.1 F per nm²; site 1; (*O)₃SiF; bond to *O (a back bond)", "diamond(100)-(2×1), with one F on each dimer atom; site 1; (*C)₂(*CF)CF; bond to *CF (a dimer bond)"], "about": "Plane-wave PAW DFT on slabs in the DFT code, with no zero-point terms. A learned potential proposed the structures, r²SCAN+rVV10 converged them, and any other method is a single point on those. For five abstractions of H from silanes and germane by H or Br atoms in the gas, whose measured activation energies are 0.03 to 0.22 eV, r²SCAN+rVV10 and HSE06-D3(BJ) gave no barrier, and CCSD(T) on r²SCAN+rVV10's paths was 67% too low, so all missed our mark. The highest step of one atom's removal didn't predict the measured activation energies of eight whole etches of Si and SiO₂, and missed our mark. Three of those, all by halogens or their atoms, had a stage for which no path to a stable product was found, and the other five were off by 0.8 eV on average (about 80%). RPBE has no dispersion term, so can put a state that dispersion binds, as it does a large adsorbed molecule, far too high. The methods' agreement is therefore also counted without it. A value “on a cluster” is a hybrid's on the slab, corrected to the named method on a cluster that is cut from it, and so isn't independent of that hybrid's."}, {"for": ["Ge(110), with one F on each top Ge atom; site 1; (*Ge)(*GeF)₂GeF; bond to *GeF (a chain bond)", "Si₀.₅Ge₀.₅(100)-(2×1), with one F on each dimer atom; site 3; (*Si)₂(*SiF)GeF; bond to *Si (a back bond)", "diamond(100)-(2×1), with one F on each dimer atom; site 1; (*C)₂(*CF)CF; bond to *C (a back bond)"], "about": "Plane-wave PAW DFT on slabs in the DFT code, with no zero-point terms. A learned potential proposed the structures, r²SCAN+rVV10 converged them, and any other method is a single point on those. For five abstractions of H from silanes and germane by H or Br atoms in the gas, whose measured activation energies are 0.03 to 0.22 eV, r²SCAN+rVV10 and HSE06-D3(BJ) gave no barrier, and CCSD(T) on r²SCAN+rVV10's paths was 67% too low, so all missed our mark. The highest step of one atom's removal didn't predict the measured activation energies of eight whole etches of Si and SiO₂, and missed our mark. Three of those, all by halogens or their atoms, had a stage for which no path to a stable product was found, and the other five were off by 0.8 eV on average (about 80%). RPBE has no dispersion term, so can put a state that dispersion binds, as it does a large adsorbed molecule, far too high. The methods' agreement is therefore also counted without it."}], "members": [{"member": "Ge(110), with one F on each top Ge atom; site 1; (*Ge)(*GeF)₂GeF; bond to *Ge (a back bond)", "note": "A path with no barrier was found."}, {"member": "Ge(110), with one F on each top Ge atom; site 1; (*Ge)(*GeF)₂GeF; bond to *GeF (a chain bond)", "note": "No path was found. A search for the etchant's first reaction there has a record of its own."}, {"member": "Si(100)-(2×1), with one F on each dimer atom; site 1; (*Si)₂(*SiF)SiF; bond to *Si (a back bond)", "note": "A path with no barrier was found. A search for the etchant's first reaction there has a record of its own. Its path was found by leading the etchant in along one line, and a free one may react elsewhere first."}, {"member": "Si(100)-(2×1), with one F on each dimer atom; site 1; (*Si)₂(*SiF)SiF; bond to *SiF (a dimer bond)", "note": "A path with no barrier was found. Its path was found by leading the etchant in along one line, and a free one may react elsewhere first."}, {"member": "Si(111), with one F on each top Si atom; site 1; (*Si)₃SiF; bond to *Si (a back bond)", "note": "Its own record lists a doubt. Its saddle is very loose, or another motion's. ", "r²SCAN+rVV10": 0.01, "CCSD(T) on a cluster": 0.04, "HSE06-D3(BJ)": 0.04, "rev-vdW-DF2": 0.02, "RPBE": 0.11, "ωB97M-V on a cluster": 0.06}, {"member": "Si₀.₅Ge₀.₅(100)-(2×1), with one F on each dimer atom; site 1; (*Ge)₂(*SiF)GeF; bond to *Ge (a back bond)", "note": "A path with no barrier was found. Its path was found by leading the etchant in along one line, and a free one may react elsewhere first."}, {"member": "Si₀.₅Ge₀.₅(100)-(2×1), with one F on each dimer atom; site 1; (*Ge)₂(*SiF)GeF; bond to *SiF (a dimer bond)", "note": "A path with no barrier was found. Its path was found by leading the etchant in along one line, and a free one may react elsewhere first."}, {"member": "Si₀.₅Ge₀.₅(100)-(2×1), with one F on each dimer atom; site 2; (*Ge)(*GeF)(*Si)SiF; bond to *GeF (a dimer bond)", "note": "A path with no barrier was found. Its path was found by leading the etchant in along one line, and a free one may react elsewhere first."}, {"member": "Si₀.₅Ge₀.₅(100)-(2×1), with one F on each dimer atom; site 3; (*Si)₂(*SiF)GeF; bond to *Si (a back bond)", "note": "No path was found. A search for the etchant's first reaction there has a record of its own."}, {"member": "Si₀.₅Ge₀.₅(100)-(2×1), with one F on each dimer atom; site 3; (*Si)₂(*SiF)GeF; bond to *SiF (a dimer bond)", "note": "A path with no barrier was found. A search for the etchant's first reaction there has a record of its own. Its path was found by leading the etchant in along one line, and a free one may react elsewhere first."}, {"member": "Si₀.₅Ge₀.₅(100)-(2×1), with one F on each dimer atom; site 4; (*Ge)₂(*GeF)SiF; bond to *GeF (a dimer bond)", "note": "A path with no barrier was found. A search for the etchant's first reaction there has a record of its own. Its path was found by leading the etchant in along one line, and a free one may react elsewhere first."}, {"member": "amorphous SiO₂ with 4.1 F per nm²; site 1; (*O)₃SiF; bond to *O (a back bond)", "note": "Its own record lists a doubt.", "r²SCAN+rVV10": 2.32, "CCSD(T) on a cluster": 2.98, "HSE06-D3(BJ)": 2.6, "rev-vdW-DF2": 1.93, "RPBE": 1.81, "ωB97M-V on a cluster": 2.72}, {"member": "diamond(100)-(2×1), with one F on each dimer atom; site 1; (*C)₂(*CF)CF; bond to *C (a back bond)", "note": "No path was found. A search for the etchant's first reaction there has a record of its own."}, {"member": "diamond(100)-(2×1), with one F on each dimer atom; site 1; (*C)₂(*CF)CF; bond to *CF (a dimer bond)", "note": "Its own record lists a doubt. Its path was found by leading the etchant in along one line, and a free one may react elsewhere first.", "r²SCAN+rVV10": 1.76, "CCSD(T) on a cluster": 2.1, "HSE06-D3(BJ)": 1.98, "rev-vdW-DF2": 1.62, "RPBE": 1.93, "ωB97M-V": 2.08}], "agreement": {"margin": 0.03, "all methods but CCSD(T) on a cluster and RPBE and ωB97M-V on a cluster": {"on_each_member's_sign": {"agree": 2, "disagree": 0, "too_close_to_tell": 1}, "on_each_pair's_order": {"agree": 3, "disagree": 0}}, "all methods": {"on_each_member's_sign": {"agree": 2, "disagree": 0, "too_close_to_tell": 1}, "on_each_pair's_order": {"agree": 2, "disagree": 1}}, "HSE06-D3(BJ) against r²SCAN+rVV10": {"on_each_member's_sign": {"agree": 2, "disagree": 0, "too_close_to_tell": 1}, "on_each_pair's_order": {"agree": 3, "disagree": 0}, "mean_difference": 0.177, "mean_absolute_difference_as_percent_of_the_mean_size": 13.0, "mean_absolute_difference_in_changes_between_members_as_percent_of_their_mean_size": 10.8}, "rev-vdW-DF2 against r²SCAN+rVV10": {"on_each_member's_sign": {"agree": 2, "disagree": 0, "too_close_to_tell": 1}, "on_each_pair's_order": {"agree": 3, "disagree": 0}, "mean_difference": -0.173, "mean_absolute_difference_as_percent_of_the_mean_size": 13.2, "mean_absolute_difference_in_changes_between_members_as_percent_of_their_mean_size": 17.3}, "CCSD(T) on a cluster against r²SCAN+rVV10": {"on_each_member's_sign": {"agree": 2, "disagree": 0, "too_close_to_tell": 1}, "on_each_pair's_order": {"agree": 3, "disagree": 0}, "mean_difference": 0.343, "mean_absolute_difference_as_percent_of_the_mean_size": 25.2, "mean_absolute_difference_in_changes_between_members_as_percent_of_their_mean_size": 27.3}, "RPBE against r²SCAN+rVV10": {"on_each_member's_sign": {"agree": 2, "disagree": 0, "too_close_to_tell": 1}, "on_each_pair's_order": {"agree": 2, "disagree": 1}, "mean_difference": -0.08, "mean_absolute_difference_as_percent_of_the_mean_size": 19.1, "mean_absolute_difference_in_changes_between_members_as_percent_of_their_mean_size": 29.4}, "ωB97M-V on a cluster against r²SCAN+rVV10": {"on_each_member's_sign": {"agree": 1, "disagree": 0, "too_close_to_tell": 1}, "on_each_pair's_order": {"agree": 1, "disagree": 0}, "mean_difference": 0.225, "mean_absolute_difference_as_percent_of_the_mean_size": 19.3, "mean_absolute_difference_in_changes_between_members_as_percent_of_their_mean_size": 15.2}}}, {"quantity": "the largest rise on the whole way from the reactants to the products, any desorption included, in eV", "methods_and_checks": [{"for": ["Ge(110), with one F on each top Ge atom; site 1; (*Ge)(*GeF)₂GeF; bond to *Ge (a back bond)", "Si(100)-(2×1), with one F on each dimer atom; site 1; (*Si)₂(*SiF)SiF; bond to *Si (a back bond)", "Si(100)-(2×1), with one F on each dimer atom; site 1; (*Si)₂(*SiF)SiF; bond to *SiF (a dimer bond)", "Si(111), with one F on each top Si atom; site 1; (*Si)₃SiF; bond to *Si (a back bond)", "Si₀.₅Ge₀.₅(100)-(2×1), with one F on each dimer atom; site 1; (*Ge)₂(*SiF)GeF; bond to *Ge (a back bond)", "Si₀.₅Ge₀.₅(100)-(2×1), with one F on each dimer atom; site 1; (*Ge)₂(*SiF)GeF; bond to *SiF (a dimer bond)", "Si₀.₅Ge₀.₅(100)-(2×1), with one F on each dimer atom; site 2; (*Ge)(*GeF)(*Si)SiF; bond to *GeF (a dimer bond)", "Si₀.₅Ge₀.₅(100)-(2×1), with one F on each dimer atom; site 3; (*Si)₂(*SiF)GeF; bond to *SiF (a dimer bond)", "Si₀.₅Ge₀.₅(100)-(2×1), with one F on each dimer atom; site 4; (*Ge)₂(*GeF)SiF; bond to *GeF (a dimer bond)", "amorphous SiO₂ with 4.1 F per nm²; site 1; (*O)₃SiF; bond to *O (a back bond)", "diamond(100)-(2×1), with one F on each dimer atom; site 1; (*C)₂(*CF)CF; bond to *CF (a dimer bond)"], "about": "Plane-wave PAW DFT on slabs in the DFT code, with no zero-point terms. A learned potential proposed the structures, r²SCAN+rVV10 converged them, and any other method is a single point on those. For five abstractions of H from silanes and germane by H or Br atoms in the gas, whose measured activation energies are 0.03 to 0.22 eV, r²SCAN+rVV10 and HSE06-D3(BJ) gave no barrier, and CCSD(T) on r²SCAN+rVV10's paths was 67% too low, so all missed our mark. The highest step of one atom's removal didn't predict the measured activation energies of eight whole etches of Si and SiO₂, and missed our mark. Three of those, all by halogens or their atoms, had a stage for which no path to a stable product was found, and the other five were off by 0.8 eV on average (about 80%). RPBE has no dispersion term, so can put a state that dispersion binds, as it does a large adsorbed molecule, far too high. The methods' agreement is therefore also counted without it. A value “on a cluster” is a hybrid's on the slab, corrected to the named method on a cluster that is cut from it, and so isn't independent of that hybrid's."}, {"for": ["Ge(110), with one F on each top Ge atom; site 1; (*Ge)(*GeF)₂GeF; bond to *GeF (a chain bond)", "Si₀.₅Ge₀.₅(100)-(2×1), with one F on each dimer atom; site 3; (*Si)₂(*SiF)GeF; bond to *Si (a back bond)", "diamond(100)-(2×1), with one F on each dimer atom; site 1; (*C)₂(*CF)CF; bond to *C (a back bond)"], "about": "Plane-wave PAW DFT on slabs in the DFT code, with no zero-point terms. A learned potential proposed the structures, r²SCAN+rVV10 converged them, and any other method is a single point on those. For five abstractions of H from silanes and germane by H or Br atoms in the gas, whose measured activation energies are 0.03 to 0.22 eV, r²SCAN+rVV10 and HSE06-D3(BJ) gave no barrier, and CCSD(T) on r²SCAN+rVV10's paths was 67% too low, so all missed our mark. The highest step of one atom's removal didn't predict the measured activation energies of eight whole etches of Si and SiO₂, and missed our mark. Three of those, all by halogens or their atoms, had a stage for which no path to a stable product was found, and the other five were off by 0.8 eV on average (about 80%). RPBE has no dispersion term, so can put a state that dispersion binds, as it does a large adsorbed molecule, far too high. The methods' agreement is therefore also counted without it."}], "members": [{"member": "Ge(110), with one F on each top Ge atom; site 1; (*Ge)(*GeF)₂GeF; bond to *Ge (a back bond)", "note": "No saddle was found. Its own record lists a doubt.", "r²SCAN+rVV10": 0.0}, {"member": "Ge(110), with one F on each top Ge atom; site 1; (*Ge)(*GeF)₂GeF; bond to *GeF (a chain bond)", "note": "No path was found. A search for the etchant's first reaction there has a record of its own."}, {"member": "Si(100)-(2×1), with one F on each dimer atom; site 1; (*Si)₂(*SiF)SiF; bond to *Si (a back bond)", "note": "No saddle was found. Its own record lists a doubt. A search for the etchant's first reaction there has a record of its own. Its path was found by leading the etchant in along one line, and a free one may react elsewhere first.", "r²SCAN+rVV10": 0.0}, {"member": "Si(100)-(2×1), with one F on each dimer atom; site 1; (*Si)₂(*SiF)SiF; bond to *SiF (a dimer bond)", "note": "No saddle was found. Its own record lists a doubt. Its path was found by leading the etchant in along one line, and a free one may react elsewhere first.", "r²SCAN+rVV10": 0.0}, {"member": "Si(111), with one F on each top Si atom; site 1; (*Si)₃SiF; bond to *Si (a back bond)", "note": "Its own record lists a doubt. Its saddle is very loose, or another motion's.", "r²SCAN+rVV10": 0.01, "CCSD(T) on a cluster": 0.04, "HSE06-D3(BJ)": 0.04, "rev-vdW-DF2": 0.02, "RPBE": 0.14, "ωB97M-V on a cluster": 0.07}, {"member": "Si₀.₅Ge₀.₅(100)-(2×1), with one F on each dimer atom; site 1; (*Ge)₂(*SiF)GeF; bond to *Ge (a back bond)", "note": "No saddle was found. Its own record lists a doubt. Its path was found by leading the etchant in along one line, and a free one may react elsewhere first.", "r²SCAN+rVV10": 0.0}, {"member": "Si₀.₅Ge₀.₅(100)-(2×1), with one F on each dimer atom; site 1; (*Ge)₂(*SiF)GeF; bond to *SiF (a dimer bond)", "note": "No saddle was found. Its own record lists a doubt. Its path was found by leading the etchant in along one line, and a free one may react elsewhere first.", "r²SCAN+rVV10": 0.0}, {"member": "Si₀.₅Ge₀.₅(100)-(2×1), with one F on each dimer atom; site 2; (*Ge)(*GeF)(*Si)SiF; bond to *GeF (a dimer bond)", "note": "No saddle was found. Its own record lists a doubt. Its path was found by leading the etchant in along one line, and a free one may react elsewhere first.", "r²SCAN+rVV10": 0.0}, {"member": "Si₀.₅Ge₀.₅(100)-(2×1), with one F on each dimer atom; site 3; (*Si)₂(*SiF)GeF; bond to *Si (a back bond)", "note": "No path was found. A search for the etchant's first reaction there has a record of its own."}, {"member": "Si₀.₅Ge₀.₅(100)-(2×1), with one F on each dimer atom; site 3; (*Si)₂(*SiF)GeF; bond to *SiF (a dimer bond)", "note": "No saddle was found. Its own record lists a doubt. A search for the etchant's first reaction there has a record of its own. Its path was found by leading the etchant in along one line, and a free one may react elsewhere first.", "r²SCAN+rVV10": 0.0}, {"member": "Si₀.₅Ge₀.₅(100)-(2×1), with one F on each dimer atom; site 4; (*Ge)₂(*GeF)SiF; bond to *GeF (a dimer bond)", "note": "No saddle was found. Its own record lists a doubt. A search for the etchant's first reaction there has a record of its own. Its path was found by leading the etchant in along one line, and a free one may react elsewhere first.", "r²SCAN+rVV10": 0.0}, {"member": "amorphous SiO₂ with 4.1 F per nm²; site 1; (*O)₃SiF; bond to *O (a back bond)", "note": "Its own record lists a doubt.", "r²SCAN+rVV10": 2.32, "CCSD(T) on a cluster": 2.98, "HSE06-D3(BJ)": 2.6, "rev-vdW-DF2": 1.93, "RPBE": 1.99, "ωB97M-V on a cluster": 2.74}, {"member": "diamond(100)-(2×1), with one F on each dimer atom; site 1; (*C)₂(*CF)CF; bond to *C (a back bond)", "note": "No path was found. A search for the etchant's first reaction there has a record of its own."}, {"member": "diamond(100)-(2×1), with one F on each dimer atom; site 1; (*C)₂(*CF)CF; bond to *CF (a dimer bond)", "note": "Its own record lists a doubt. Its path was found by leading the etchant in along one line, and a free one may react elsewhere first.", "r²SCAN+rVV10": 1.76, "CCSD(T) on a cluster": 2.1, "HSE06-D3(BJ)": 1.98, "rev-vdW-DF2": 1.62, "RPBE": 1.96, "ωB97M-V": 2.09}], "agreement": {"margin": 0.03, "all methods but CCSD(T) on a cluster and RPBE and ωB97M-V on a cluster": {"on_each_member's_sign": {"agree": 2, "disagree": 0, "too_close_to_tell": 1}, "on_each_pair's_order": {"agree": 3, "disagree": 0}}, "all methods": {"on_each_member's_sign": {"agree": 2, "disagree": 0, "too_close_to_tell": 1}, "on_each_pair's_order": {"agree": 2, "disagree": 0, "too_close_to_tell": 1}}, "HSE06-D3(BJ) against r²SCAN+rVV10": {"on_each_member's_sign": {"agree": 2, "disagree": 0, "too_close_to_tell": 1}, "on_each_pair's_order": {"agree": 3, "disagree": 0}, "mean_difference": 0.177, "mean_absolute_difference_as_percent_of_the_mean_size": 13.0, "mean_absolute_difference_in_changes_between_members_as_percent_of_their_mean_size": 10.8}, "rev-vdW-DF2 against r²SCAN+rVV10": {"on_each_member's_sign": {"agree": 2, "disagree": 0, "too_close_to_tell": 1}, "on_each_pair's_order": {"agree": 3, "disagree": 0}, "mean_difference": -0.173, "mean_absolute_difference_as_percent_of_the_mean_size": 13.2, "mean_absolute_difference_in_changes_between_members_as_percent_of_their_mean_size": 17.3}, "CCSD(T) on a cluster against r²SCAN+rVV10": {"on_each_member's_sign": {"agree": 2, "disagree": 0, "too_close_to_tell": 1}, "on_each_pair's_order": {"agree": 3, "disagree": 0}, "mean_difference": 0.343, "mean_absolute_difference_as_percent_of_the_mean_size": 25.2, "mean_absolute_difference_in_changes_between_members_as_percent_of_their_mean_size": 27.3}, "RPBE against r²SCAN+rVV10": {"on_each_member's_sign": {"agree": 2, "disagree": 0, "too_close_to_tell": 1}, "on_each_pair's_order": {"agree": 2, "disagree": 0, "too_close_to_tell": 1}, "mean_difference": 0.0, "mean_absolute_difference_as_percent_of_the_mean_size": 16.1, "mean_absolute_difference_in_changes_between_members_as_percent_of_their_mean_size": 22.9}, "ωB97M-V on a cluster against r²SCAN+rVV10": {"on_each_member's_sign": {"agree": 1, "disagree": 0, "too_close_to_tell": 1}, "on_each_pair's_order": {"agree": 1, "disagree": 0}, "mean_difference": 0.24, "mean_absolute_difference_as_percent_of_the_mean_size": 20.6, "mean_absolute_difference_in_changes_between_members_as_percent_of_their_mean_size": 15.6}}}, {"quantity": "the saddle's energy from the gas, in eV", "methods_and_checks": [{"for": ["Ge(110), with one F on each top Ge atom; site 1; (*Ge)(*GeF)₂GeF; bond to *Ge (a back bond)", "Si(100)-(2×1), with one F on each dimer atom; site 1; (*Si)₂(*SiF)SiF; bond to *Si (a back bond)", "Si(100)-(2×1), with one F on each dimer atom; site 1; (*Si)₂(*SiF)SiF; bond to *SiF (a dimer bond)", "Si(111), with one F on each top Si atom; site 1; (*Si)₃SiF; bond to *Si (a back bond)", "Si₀.₅Ge₀.₅(100)-(2×1), with one F on each dimer atom; site 1; (*Ge)₂(*SiF)GeF; bond to *Ge (a back bond)", "Si₀.₅Ge₀.₅(100)-(2×1), with one F on each dimer atom; site 1; (*Ge)₂(*SiF)GeF; bond to *SiF (a dimer bond)", "Si₀.₅Ge₀.₅(100)-(2×1), with one F on each dimer atom; site 2; (*Ge)(*GeF)(*Si)SiF; bond to *GeF (a dimer bond)", "Si₀.₅Ge₀.₅(100)-(2×1), with one F on each dimer atom; site 3; (*Si)₂(*SiF)GeF; bond to *SiF (a dimer bond)", "Si₀.₅Ge₀.₅(100)-(2×1), with one F on each dimer atom; site 4; (*Ge)₂(*GeF)SiF; bond to *GeF (a dimer bond)", "amorphous SiO₂ with 4.1 F per nm²; site 1; (*O)₃SiF; bond to *O (a back bond)", "diamond(100)-(2×1), with one F on each dimer atom; site 1; (*C)₂(*CF)CF; bond to *CF (a dimer bond)"], "about": "Plane-wave PAW DFT on slabs in the DFT code, with no zero-point terms. A learned potential proposed the structures, r²SCAN+rVV10 converged them, and any other method is a single point on those. For five abstractions of H from silanes and germane by H or Br atoms in the gas, whose measured activation energies are 0.03 to 0.22 eV, r²SCAN+rVV10 and HSE06-D3(BJ) gave no barrier, and CCSD(T) on r²SCAN+rVV10's paths was 67% too low, so all missed our mark. The highest step of one atom's removal didn't predict the measured activation energies of eight whole etches of Si and SiO₂, and missed our mark. Three of those, all by halogens or their atoms, had a stage for which no path to a stable product was found, and the other five were off by 0.8 eV on average (about 80%). RPBE has no dispersion term, so can put a state that dispersion binds, as it does a large adsorbed molecule, far too high. The methods' agreement is therefore also counted without it. A value “on a cluster” is a hybrid's on the slab, corrected to the named method on a cluster that is cut from it, and so isn't independent of that hybrid's."}, {"for": ["Ge(110), with one F on each top Ge atom; site 1; (*Ge)(*GeF)₂GeF; bond to *GeF (a chain bond)", "Si₀.₅Ge₀.₅(100)-(2×1), with one F on each dimer atom; site 3; (*Si)₂(*SiF)GeF; bond to *Si (a back bond)", "diamond(100)-(2×1), with one F on each dimer atom; site 1; (*C)₂(*CF)CF; bond to *C (a back bond)"], "about": "Plane-wave PAW DFT on slabs in the DFT code, with no zero-point terms. A learned potential proposed the structures, r²SCAN+rVV10 converged them, and any other method is a single point on those. For five abstractions of H from silanes and germane by H or Br atoms in the gas, whose measured activation energies are 0.03 to 0.22 eV, r²SCAN+rVV10 and HSE06-D3(BJ) gave no barrier, and CCSD(T) on r²SCAN+rVV10's paths was 67% too low, so all missed our mark. The highest step of one atom's removal didn't predict the measured activation energies of eight whole etches of Si and SiO₂, and missed our mark. Three of those, all by halogens or their atoms, had a stage for which no path to a stable product was found, and the other five were off by 0.8 eV on average (about 80%). RPBE has no dispersion term, so can put a state that dispersion binds, as it does a large adsorbed molecule, far too high. The methods' agreement is therefore also counted without it."}], "members": [{"member": "Ge(110), with one F on each top Ge atom; site 1; (*Ge)(*GeF)₂GeF; bond to *Ge (a back bond)", "note": "A path with no barrier was found."}, {"member": "Ge(110), with one F on each top Ge atom; site 1; (*Ge)(*GeF)₂GeF; bond to *GeF (a chain bond)", "note": "No path was found. A search for the etchant's first reaction there has a record of its own."}, {"member": "Si(100)-(2×1), with one F on each dimer atom; site 1; (*Si)₂(*SiF)SiF; bond to *Si (a back bond)", "note": "A path with no barrier was found. A search for the etchant's first reaction there has a record of its own. Its path was found by leading the etchant in along one line, and a free one may react elsewhere first."}, {"member": "Si(100)-(2×1), with one F on each dimer atom; site 1; (*Si)₂(*SiF)SiF; bond to *SiF (a dimer bond)", "note": "A path with no barrier was found. Its path was found by leading the etchant in along one line, and a free one may react elsewhere first."}, {"member": "Si(111), with one F on each top Si atom; site 1; (*Si)₃SiF; bond to *Si (a back bond)", "note": "Its own record lists a doubt. Its saddle is very loose, or another motion's.", "r²SCAN+rVV10": -0.04, "CCSD(T) on a cluster": 0.03, "HSE06-D3(BJ)": 0.02, "rev-vdW-DF2": -0.03, "RPBE": 0.14, "ωB97M-V on a cluster": 0.07}, {"member": "Si₀.₅Ge₀.₅(100)-(2×1), with one F on each dimer atom; site 1; (*Ge)₂(*SiF)GeF; bond to *Ge (a back bond)", "note": "A path with no barrier was found. Its path was found by leading the etchant in along one line, and a free one may react elsewhere first."}, {"member": "Si₀.₅Ge₀.₅(100)-(2×1), with one F on each dimer atom; site 1; (*Ge)₂(*SiF)GeF; bond to *SiF (a dimer bond)", "note": "A path with no barrier was found. Its path was found by leading the etchant in along one line, and a free one may react elsewhere first."}, {"member": "Si₀.₅Ge₀.₅(100)-(2×1), with one F on each dimer atom; site 2; (*Ge)(*GeF)(*Si)SiF; bond to *GeF (a dimer bond)", "note": "A path with no barrier was found. Its path was found by leading the etchant in along one line, and a free one may react elsewhere first."}, {"member": "Si₀.₅Ge₀.₅(100)-(2×1), with one F on each dimer atom; site 3; (*Si)₂(*SiF)GeF; bond to *Si (a back bond)", "note": "No path was found. A search for the etchant's first reaction there has a record of its own."}, {"member": "Si₀.₅Ge₀.₅(100)-(2×1), with one F on each dimer atom; site 3; (*Si)₂(*SiF)GeF; bond to *SiF (a dimer bond)", "note": "A path with no barrier was found. A search for the etchant's first reaction there has a record of its own. Its path was found by leading the etchant in along one line, and a free one may react elsewhere first."}, {"member": "Si₀.₅Ge₀.₅(100)-(2×1), with one F on each dimer atom; site 4; (*Ge)₂(*GeF)SiF; bond to *GeF (a dimer bond)", "note": "A path with no barrier was found. A search for the etchant's first reaction there has a record of its own. Its path was found by leading the etchant in along one line, and a free one may react elsewhere first."}, {"member": "amorphous SiO₂ with 4.1 F per nm²; site 1; (*O)₃SiF; bond to *O (a back bond)", "note": "Its own record lists a doubt.", "r²SCAN+rVV10": 2.21, "CCSD(T) on a cluster": 2.96, "HSE06-D3(BJ)": 2.57, "rev-vdW-DF2": 1.85, "RPBE": 1.99, "ωB97M-V on a cluster": 2.74}, {"member": "diamond(100)-(2×1), with one F on each dimer atom; site 1; (*C)₂(*CF)CF; bond to *C (a back bond)", "note": "No path was found. A search for the etchant's first reaction there has a record of its own."}, {"member": "diamond(100)-(2×1), with one F on each dimer atom; site 1; (*C)₂(*CF)CF; bond to *CF (a dimer bond)", "note": "Its own record lists a doubt. Its path was found by leading the etchant in along one line, and a free one may react elsewhere first.", "r²SCAN+rVV10": 1.71, "CCSD(T) on a cluster": 2.09, "HSE06-D3(BJ)": 1.97, "rev-vdW-DF2": 1.58, "RPBE": 1.96, "ωB97M-V": 2.09}], "agreement": {"margin": 0.03, "all methods but CCSD(T) on a cluster and RPBE and ωB97M-V on a cluster": {"on_each_member's_sign": {"agree": 2, "disagree": 0, "too_close_to_tell": 1}, "on_each_pair's_order": {"agree": 3, "disagree": 0}}, "all methods": {"on_each_member's_sign": {"agree": 2, "disagree": 1}, "on_each_pair's_order": {"agree": 2, "disagree": 0, "too_close_to_tell": 1}}, "HSE06-D3(BJ) against r²SCAN+rVV10": {"on_each_member's_sign": {"agree": 2, "disagree": 0, "too_close_to_tell": 1}, "on_each_pair's_order": {"agree": 3, "disagree": 0}, "mean_difference": 0.227, "mean_absolute_difference_as_percent_of_the_mean_size": 17.2, "mean_absolute_difference_in_changes_between_members_as_percent_of_their_mean_size": 13.3}, "rev-vdW-DF2 against r²SCAN+rVV10": {"on_each_member's_sign": {"agree": 2, "disagree": 0, "too_close_to_tell": 1}, "on_each_pair's_order": {"agree": 3, "disagree": 0}, "mean_difference": -0.16, "mean_absolute_difference_as_percent_of_the_mean_size": 12.6, "mean_absolute_difference_in_changes_between_members_as_percent_of_their_mean_size": 16.4}, "CCSD(T) on a cluster against r²SCAN+rVV10": {"on_each_member's_sign": {"agree": 2, "disagree": 0, "too_close_to_tell": 1}, "on_each_pair's_order": {"agree": 3, "disagree": 0}, "mean_difference": 0.4, "mean_absolute_difference_as_percent_of_the_mean_size": 30.3, "mean_absolute_difference_in_changes_between_members_as_percent_of_their_mean_size": 30.2}, "RPBE against r²SCAN+rVV10": {"on_each_member's_sign": {"agree": 2, "disagree": 1}, "on_each_pair's_order": {"agree": 2, "disagree": 0, "too_close_to_tell": 1}, "mean_difference": 0.07, "mean_absolute_difference_as_percent_of_the_mean_size": 16.4, "mean_absolute_difference_in_changes_between_members_as_percent_of_their_mean_size": 20.9}, "ωB97M-V on a cluster against r²SCAN+rVV10": {"on_each_member's_sign": {"agree": 1, "disagree": 1}, "on_each_pair's_order": {"agree": 1, "disagree": 0}, "mean_difference": 0.32, "mean_absolute_difference_as_percent_of_the_mean_size": 28.4, "mean_absolute_difference_in_changes_between_members_as_percent_of_their_mean_size": 18.7}}}, {"quantity": "the reaction energy, in eV", "methods_and_checks": [{"for": ["Ge(110), with one F on each top Ge atom; site 1; (*Ge)(*GeF)₂GeF; bond to *Ge (a back bond)", "Si(100)-(2×1), with one F on each dimer atom; site 1; (*Si)₂(*SiF)SiF; bond to *Si (a back bond)", "Si(100)-(2×1), with one F on each dimer atom; site 1; (*Si)₂(*SiF)SiF; bond to *SiF (a dimer bond)", "Si(111), with one F on each top Si atom; site 1; (*Si)₃SiF; bond to *Si (a back bond)", "Si₀.₅Ge₀.₅(100)-(2×1), with one F on each dimer atom; site 1; (*Ge)₂(*SiF)GeF; bond to *Ge (a back bond)", "Si₀.₅Ge₀.₅(100)-(2×1), with one F on each dimer atom; site 1; (*Ge)₂(*SiF)GeF; bond to *SiF (a dimer bond)", "Si₀.₅Ge₀.₅(100)-(2×1), with one F on each dimer atom; site 2; (*Ge)(*GeF)(*Si)SiF; bond to *GeF (a dimer bond)", "Si₀.₅Ge₀.₅(100)-(2×1), with one F on each dimer atom; site 3; (*Si)₂(*SiF)GeF; bond to *SiF (a dimer bond)", "Si₀.₅Ge₀.₅(100)-(2×1), with one F on each dimer atom; site 4; (*Ge)₂(*GeF)SiF; bond to *GeF (a dimer bond)", "amorphous SiO₂ with 4.1 F per nm²; site 1; (*O)₃SiF; bond to *O (a back bond)", "diamond(100)-(2×1), with one F on each dimer atom; site 1; (*C)₂(*CF)CF; bond to *CF (a dimer bond)"], "about": "Plane-wave PAW DFT on slabs in the DFT code, with no zero-point terms. A learned potential proposed the structures, r²SCAN+rVV10 converged them, and any other method is a single point on those. For five abstractions of H from silanes and germane by H or Br atoms in the gas, whose measured activation energies are 0.03 to 0.22 eV, r²SCAN+rVV10 and HSE06-D3(BJ) gave no barrier, and CCSD(T) on r²SCAN+rVV10's paths was 67% too low, so all missed our mark. The highest step of one atom's removal didn't predict the measured activation energies of eight whole etches of Si and SiO₂, and missed our mark. Three of those, all by halogens or their atoms, had a stage for which no path to a stable product was found, and the other five were off by 0.8 eV on average (about 80%). RPBE has no dispersion term, so can put a state that dispersion binds, as it does a large adsorbed molecule, far too high. The methods' agreement is therefore also counted without it. A value “on a cluster” is a hybrid's on the slab, corrected to the named method on a cluster that is cut from it, and so isn't independent of that hybrid's."}, {"for": ["Ge(110), with one F on each top Ge atom; site 1; (*Ge)(*GeF)₂GeF; bond to *GeF (a chain bond)", "Si₀.₅Ge₀.₅(100)-(2×1), with one F on each dimer atom; site 3; (*Si)₂(*SiF)GeF; bond to *Si (a back bond)", "diamond(100)-(2×1), with one F on each dimer atom; site 1; (*C)₂(*CF)CF; bond to *C (a back bond)"], "about": "Plane-wave PAW DFT on slabs in the DFT code, with no zero-point terms. A learned potential proposed the structures, r²SCAN+rVV10 converged them, and any other method is a single point on those. For five abstractions of H from silanes and germane by H or Br atoms in the gas, whose measured activation energies are 0.03 to 0.22 eV, r²SCAN+rVV10 and HSE06-D3(BJ) gave no barrier, and CCSD(T) on r²SCAN+rVV10's paths was 67% too low, so all missed our mark. The highest step of one atom's removal didn't predict the measured activation energies of eight whole etches of Si and SiO₂, and missed our mark. Three of those, all by halogens or their atoms, had a stage for which no path to a stable product was found, and the other five were off by 0.8 eV on average (about 80%). RPBE has no dispersion term, so can put a state that dispersion binds, as it does a large adsorbed molecule, far too high. The methods' agreement is therefore also counted without it."}], "members": [{"member": "Ge(110), with one F on each top Ge atom; site 1; (*Ge)(*GeF)₂GeF; bond to *Ge (a back bond)", "note": "Its own record lists a doubt.", "r²SCAN+rVV10": -1.37, "rev-vdW-DF2": -1.52, "RPBE": -1.29, "ωB97M-V on a cluster": -1.32}, {"member": "Ge(110), with one F on each top Ge atom; site 1; (*Ge)(*GeF)₂GeF; bond to *GeF (a chain bond)", "note": "Its value was withheld. A search for the etchant's first reaction there has a record of its own."}, {"member": "Si(100)-(2×1), with one F on each dimer atom; site 1; (*Si)₂(*SiF)SiF; bond to *Si (a back bond)", "note": "Its own record lists a doubt. A search for the etchant's first reaction there has a record of its own.", "r²SCAN+rVV10": -1.15, "CCSD(T) on a cluster": -1.02, "HSE06-D3(BJ)": -1.03, "rev-vdW-DF2": -1.23, "RPBE": -0.95, "ωB97M-V on a cluster": -1.08}, {"member": "Si(100)-(2×1), with one F on each dimer atom; site 1; (*Si)₂(*SiF)SiF; bond to *SiF (a dimer bond)", "note": "Its own record lists a doubt.", "r²SCAN+rVV10": -1.46, "CCSD(T) on a cluster": -1.37, "HSE06-D3(BJ)": -1.37, "RPBE": -1.17, "ωB97M-V": -1.41}, {"member": "Si(111), with one F on each top Si atom; site 1; (*Si)₃SiF; bond to *Si (a back bond)", "note": "Its own record lists a doubt.", "r²SCAN+rVV10": -0.96, "CCSD(T) on a cluster": -0.82, "HSE06-D3(BJ)": -0.83, "ωB97M-V on a cluster": -0.89}, {"member": "Si₀.₅Ge₀.₅(100)-(2×1), with one F on each dimer atom; site 1; (*Ge)₂(*SiF)GeF; bond to *Ge (a back bond)", "note": "Its own record lists a doubt. It's to the lowest product found. The path's own is -1.20 eV in r²SCAN+rVV10.", "r²SCAN+rVV10": -1.33, "HSE06-D3(BJ)": -1.15, "ωB97M-V on a cluster": -1.26}, {"member": "Si₀.₅Ge₀.₅(100)-(2×1), with one F on each dimer atom; site 1; (*Ge)₂(*SiF)GeF; bond to *SiF (a dimer bond)", "note": "Its own record lists a doubt. It's to the lowest product found. The path's own is -1.32 eV in r²SCAN+rVV10.", "r²SCAN+rVV10": -1.46, "HSE06-D3(BJ)": -1.36, "rev-vdW-DF2": -1.48, "RPBE": -1.11, "ωB97M-V on a cluster": -1.39}, {"member": "Si₀.₅Ge₀.₅(100)-(2×1), with one F on each dimer atom; site 2; (*Ge)(*GeF)(*Si)SiF; bond to *GeF (a dimer bond)", "note": "Its own record lists a doubt.", "r²SCAN+rVV10": -1.93, "HSE06-D3(BJ)": -1.78, "rev-vdW-DF2": -2.05, "RPBE": -1.6, "ωB97M-V on a cluster": -1.95}, {"member": "Si₀.₅Ge₀.₅(100)-(2×1), with one F on each dimer atom; site 3; (*Si)₂(*SiF)GeF; bond to *Si (a back bond)", "note": "Other bonds changed too, so its value isn't this step's. A search for the etchant's first reaction there has a record of its own."}, {"member": "Si₀.₅Ge₀.₅(100)-(2×1), with one F on each dimer atom; site 3; (*Si)₂(*SiF)GeF; bond to *SiF (a dimer bond)", "note": "Its own record lists a doubt. A search for the etchant's first reaction there has a record of its own.", "r²SCAN+rVV10": -1.44, "HSE06-D3(BJ)": -1.33, "rev-vdW-DF2": -1.48, "RPBE": -1.09, "ωB97M-V on a cluster": -1.35}, {"member": "Si₀.₅Ge₀.₅(100)-(2×1), with one F on each dimer atom; site 4; (*Ge)₂(*GeF)SiF; bond to *GeF (a dimer bond)", "note": "Its own record lists a doubt. A search for the etchant's first reaction there has a record of its own.", "r²SCAN+rVV10": -1.86, "HSE06-D3(BJ)": -1.71, "rev-vdW-DF2": -1.95, "RPBE": -1.51, "ωB97M-V on a cluster": -1.87}, {"member": "amorphous SiO₂ with 4.1 F per nm²; site 1; (*O)₃SiF; bond to *O (a back bond)", "note": "Its own record lists a doubt.", "r²SCAN+rVV10": 0.98, "CCSD(T) on a cluster": 1.13, "HSE06-D3(BJ)": 0.99, "rev-vdW-DF2": 0.81, "RPBE": 0.51, "ωB97M-V on a cluster": 1.04}, {"member": "diamond(100)-(2×1), with one F on each dimer atom; site 1; (*C)₂(*CF)CF; bond to *C (a back bond)", "note": "Its own record lists a doubt. A search for the etchant's first reaction there has a record of its own. It's to the lowest product found.", "r²SCAN+rVV10": 0.97, "HSE06-D3(BJ)": 1.25, "rev-vdW-DF2": 1.06, "RPBE": 1.39, "ωB97M-V": 1.26}, {"member": "diamond(100)-(2×1), with one F on each dimer atom; site 1; (*C)₂(*CF)CF; bond to *CF (a dimer bond)", "note": "Its own record lists a doubt.", "r²SCAN+rVV10": -0.24, "CCSD(T) on a cluster": 0.02, "HSE06-D3(BJ)": 0.0, "rev-vdW-DF2": -0.11, "RPBE": 0.3, "ωB97M-V": -0.01}]}, {"quantity": "the adsorption energy, in eV", "methods_and_checks": [{"for": ["Si(111), with one F on each top Si atom; site 1; (*Si)₃SiF; bond to *Si (a back bond)", "amorphous SiO₂ with 4.1 F per nm²; site 1; (*O)₃SiF; bond to *O (a back bond)", "diamond(100)-(2×1), with one F on each dimer atom; site 1; (*C)₂(*CF)CF; bond to *CF (a dimer bond)"], "about": "Plane-wave PAW DFT on slabs in the DFT code, with no zero-point terms. A learned potential proposed the structures, r²SCAN+rVV10 converged them, and any other method is a single point on those. For five abstractions of H from silanes and germane by H or Br atoms in the gas, whose measured activation energies are 0.03 to 0.22 eV, r²SCAN+rVV10 and HSE06-D3(BJ) gave no barrier, and CCSD(T) on r²SCAN+rVV10's paths was 67% too low, so all missed our mark. The highest step of one atom's removal didn't predict the measured activation energies of eight whole etches of Si and SiO₂, and missed our mark. Three of those, all by halogens or their atoms, had a stage for which no path to a stable product was found, and the other five were off by 0.8 eV on average (about 80%). RPBE has no dispersion term, so can put a state that dispersion binds, as it does a large adsorbed molecule, far too high. The methods' agreement is therefore also counted without it. A value “on a cluster” is a hybrid's on the slab, corrected to the named method on a cluster that is cut from it, and so isn't independent of that hybrid's."}, {"for": ["diamond(100)-(2×1), with one F on each dimer atom; site 1; (*C)₂(*CF)CF; bond to *C (a back bond)"], "about": "Plane-wave PAW DFT on slabs in the DFT code, with no zero-point terms. A learned potential proposed the structures, r²SCAN+rVV10 converged them, and any other method is a single point on those. For five abstractions of H from silanes and germane by H or Br atoms in the gas, whose measured activation energies are 0.03 to 0.22 eV, r²SCAN+rVV10 and HSE06-D3(BJ) gave no barrier, and CCSD(T) on r²SCAN+rVV10's paths was 67% too low, so all missed our mark. The highest step of one atom's removal didn't predict the measured activation energies of eight whole etches of Si and SiO₂, and missed our mark. Three of those, all by halogens or their atoms, had a stage for which no path to a stable product was found, and the other five were off by 0.8 eV on average (about 80%). RPBE has no dispersion term, so can put a state that dispersion binds, as it does a large adsorbed molecule, far too high. The methods' agreement is therefore also counted without it."}], "members": [{"member": "Si(111), with one F on each top Si atom; site 1; (*Si)₃SiF; bond to *Si (a back bond)", "note": "Its own record lists a doubt.", "r²SCAN+rVV10": -0.04, "CCSD(T) on a cluster": -0.01, "HSE06-D3(BJ)": -0.01, "rev-vdW-DF2": -0.05, "RPBE": 0.03, "ωB97M-V on a cluster": 0.01}, {"member": "amorphous SiO₂ with 4.1 F per nm²; site 1; (*O)₃SiF; bond to *O (a back bond)", "note": "Its own record lists a doubt.", "r²SCAN+rVV10": -0.11, "CCSD(T) on a cluster": -0.02, "HSE06-D3(BJ)": -0.03, "rev-vdW-DF2": -0.09, "RPBE": 0.18, "ωB97M-V on a cluster": 0.03}, {"member": "diamond(100)-(2×1), with one F on each dimer atom; site 1; (*C)₂(*CF)CF; bond to *C (a back bond)", "note": "Its own record lists a doubt. A search for the etchant's first reaction there has a record of its own.", "r²SCAN+rVV10": -0.04, "HSE06-D3(BJ)": -0.02, "rev-vdW-DF2": -0.04, "RPBE": 0.03, "ωB97M-V": 0.01}, {"member": "diamond(100)-(2×1), with one F on each dimer atom; site 1; (*C)₂(*CF)CF; bond to *CF (a dimer bond)", "note": "Its own record lists a doubt.", "r²SCAN+rVV10": -0.04, "CCSD(T) on a cluster": -0.01, "HSE06-D3(BJ)": -0.02, "rev-vdW-DF2": -0.04, "RPBE": 0.03, "ωB97M-V": 0.01}], "agreement": {"margin": 0.03, "all methods but CCSD(T) on a cluster and RPBE and ωB97M-V on a cluster": {"on_each_member's_sign": {"agree": 0, "disagree": 0, "too_close_to_tell": 4}, "on_each_pair's_order": {"agree": 0, "disagree": 0, "too_close_to_tell": 6}}, "all methods": {"on_each_member's_sign": {"agree": 0, "disagree": 1, "too_close_to_tell": 3}, "on_each_pair's_order": {"agree": 0, "disagree": 3, "too_close_to_tell": 3}}, "HSE06-D3(BJ) against r²SCAN+rVV10": {"on_each_member's_sign": {"agree": 0, "disagree": 0, "too_close_to_tell": 4}, "on_each_pair's_order": {"agree": 0, "disagree": 0, "too_close_to_tell": 6}, "mean_difference": 0.0375, "mean_absolute_difference_as_percent_of_the_mean_size": 65.2, "mean_absolute_difference_in_changes_between_members_as_percent_of_their_mean_size": 90.5}, "rev-vdW-DF2 against r²SCAN+rVV10": {"on_each_member's_sign": {"agree": 4, "disagree": 0}, "on_each_pair's_order": {"agree": 3, "disagree": 0, "too_close_to_tell": 3}, "mean_difference": 0.0025, "mean_absolute_difference_as_percent_of_the_mean_size": 13.0, "mean_absolute_difference_in_changes_between_members_as_percent_of_their_mean_size": 42.9}, "ωB97M-V against r²SCAN+rVV10": {"on_each_member's_sign": {"agree": 0, "disagree": 0, "too_close_to_tell": 2}, "on_each_pair's_order": {"agree": 0, "disagree": 0, "too_close_to_tell": 1}, "mean_difference": 0.05, "mean_absolute_difference_as_percent_of_the_mean_size": 125.0, "mean_absolute_difference_in_changes_between_members_as_percent_of_their_mean_size": null}, "RPBE against r²SCAN+rVV10": {"on_each_member's_sign": {"agree": 0, "disagree": 1, "too_close_to_tell": 3}, "on_each_pair's_order": {"agree": 0, "disagree": 3, "too_close_to_tell": 3}, "mean_difference": 0.125, "mean_absolute_difference_as_percent_of_the_mean_size": 217.4, "mean_absolute_difference_in_changes_between_members_as_percent_of_their_mean_size": 314.3}, "CCSD(T) on a cluster against r²SCAN+rVV10": {"on_each_member's_sign": {"agree": 0, "disagree": 0, "too_close_to_tell": 3}, "on_each_pair's_order": {"agree": 0, "disagree": 0, "too_close_to_tell": 3}, "mean_difference": 0.05, "mean_absolute_difference_as_percent_of_the_mean_size": 78.9, "mean_absolute_difference_in_changes_between_members_as_percent_of_their_mean_size": 85.7}, "ωB97M-V on a cluster against r²SCAN+rVV10": {"on_each_member's_sign": {"agree": 0, "disagree": 0, "too_close_to_tell": 2}, "on_each_pair's_order": {"agree": 0, "disagree": 0, "too_close_to_tell": 1}, "mean_difference": 0.095, "mean_absolute_difference_as_percent_of_the_mean_size": 126.7, "mean_absolute_difference_in_changes_between_members_as_percent_of_their_mean_size": 128.6}}}]}